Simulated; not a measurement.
{"formula": "Co2Ni13", "space_group": "P-1", "property": "orbital make-up of the electronic states", "method": {"name": "r²SCAN, with Löwdin's projections of the states", "program": "our DFT code", "known_error": "In our tests on 61 crystals, our DFT code and VASP agreed within 0.05 eV on a centre and 1 point on a share nine times in ten, but another choice of orbitals often changes a share by 10 to 60% of itself, and typically moves a centre by 0.1 eV, or by 0.3 for an early metal's d and 0.7 for a metal's p."}, "notes": ["Our DFT code projects the states on free atoms' orbitals, made orthogonal by Löwdin's method, and our own script averages over energy, so counts and shares are approximate.", "A shell's centre is the mean energy of the middle 80% of its filled states, over all its element's atoms, and its marks are the means around their 10% and 90% points. Its count includes its share of the bonds, so a formally empty shell has one too.", "Energies are from the Fermi level, and states are counted down to −12 eV. A shell may have gaps between its marks, so its centre is a mean and needn't be a level. Weight in a distant band can pull a mark far out, and the centre too.", "Densities of states are of both spins, and are converged to about 5%, except beside narrow peaks and in dips. Those at the Fermi level are averaged over about 0.1 eV, so beside a steep edge they take in its tail.", "The rest of the states lies in shells that aren't named, such as most elements' outer s, or in no orbital, as between the atoms. Most metals' empty p shells aren't projected on, so their neighbours' counts and shares take in part of that weight.", "The remaining notes are on the crystal's structure and ground state.", "r²SCAN puts the magnetic metals Cr, Fe and Co too low in energy beside many of their compounds, so one that has been made can seem unstable, most of all where that element is among its competing phases.", "r²SCAN can give a metal moments that are too large, or that the real one lacks, and can choose the wrong order."], "values": {"filled_shells": {"Co 3d": {"electrons_per_atom": 7.7, "centre_eV": -2.95, "lower_mark_eV": -5.0, "upper_mark_eV": -0.8}, "Ni 3d": {"electrons_per_atom": 8.8, "centre_eV": -2.4, "lower_mark_eV": -4.4, "upper_mark_eV": -0.8}}, "states_at_the_fermi_level_per_eV_per_atom": 1.03, "mean_states_per_eV_per_atom_in_ranges_from_the_fermi_level": {"−1.5 to 0 eV": 1.66, "−0.3 to 0 eV": 1.03, "0 to 0.3 eV": 1.15, "0 to 1.5 eV": 0.76}, "shares_at_the_fermi_level_percent": {"Ni 3d": 80, "Co 3d": 11, "the rest": 9}, "states_at_the_fermi_level_per_eV_per_atom_of_its_element": {"Co 3d": 0.87, "Ni 3d": 0.95}}, "structure": {"cell": {"a": 4.259, "b": 6.026, "c": 6.505, "alpha": 107.63, "beta": 96.39, "gamma": 90.19}, "sites": [["Co", "2i", 0.0659, 0.1322, 0.4033], ["Ni", "1a", 0, 0, 0], ["Ni", "2i", 0.1319, 0.2675, 0.8012], ["Ni", "2i", 0.2007, 0.3989, 0.2011], ["Ni", "2i", 0.2653, 0.5342, 0.6003], ["Ni", "2i", 0.3343, 0.6672, 0.9991], ["Ni", "2i", 0.401, 0.7999, 0.3999], ["Ni", "2i", 0.4663, 0.9344, 0.7998]], "relaxed_in": "r²SCAN", "starting_structure": "a calculated one from the Alexandria database"}, "ground_state": {"method": "r²SCAN", "program": "our DFT code", "energy_above_hull_meV_per_atom": 8, "magnetic_order": "ferromagnetic"}, "notes_on_the_results": {"notes": ["Within 1.5 eV of the Fermi level the density of states, per eV and atom and averaged over about 0.1 eV, is highest (3.13) at −1.20 eV. Within 1.5 eV of the Fermi level it is lowest (0.30) at the upper end of that range."]}, "run_times": {"this_property": ["Our DFT code, r²SCAN single point with density of states (15 atoms, 324 k-points, 2,112-point k-mesh for the density of states, spin-polarised): 6.1 min on 16 vCPUs (AMD EPYC)."]}}